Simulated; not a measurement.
{"formula": "Li3MnFeO6", "space_group": "C2", "property": "Bader charges", "method": {"name": "r²SCAN+U (U = 1.7 eV on Mn and 2.5 eV on Fe), with Bader's analysis of the density", "program": "our DFT code", "known_error": "In our tests on over 100 crystals, our DFT code's and VASP's mean charges of an element differed by 0.01 e in the median, and by about 0.3 e at most, in perchlorates, where our DFT code's match a calculation with all the electrons."}, "notes": ["A Bader charge is not an oxidation state: in a salt it's usually smaller, and in an alloy it also counts how the atoms share the space.", "Our own script averages the atoms' charges, and gives any maximum of the density on a bond between two like atoms of a non-metal or metalloid to those atoms.", "The remaining notes are on the crystal's structure and ground state.", "In our tests on oxides, the gap in r²SCAN with a U missed measured ones by 0.5 eV on average, and was about as often too wide as too narrow.", "r²SCAN+U can choose the wrong magnetic order, or give one to a crystal that really has none."], "structure": {"cell": {"a": 4.837, "b": 8.581, "c": 5, "beta": 107.56}, "sites": [["Li", "2a", 0, 0, 0], ["Li", "2a", 0, 0.3197, 0], ["Li", "2b", 0, 0.1655, 0.5], ["Mn", "2b", 0, 0.5011, 0.5], ["Fe", "2b", 0, 0.8283, 0.5], ["O", "4c", 0.2169, 0.6677, 0.7126], ["O", "4c", 0.2423, 0.9775, 0.7188], ["O", "4c", 0.2509, 0.8494, 0.2833]], "relaxed_in": "r²SCAN+U (U = 1.7 eV on Mn and 2.5 eV on Fe)", "starting_structure": "a calculated one from the Open Quantum Materials Database"}, "values": {"mean_charges_e": {"Li": 0.9, "Mn": 1.99, "Fe": 1.98, "O": -1.11}, "mean_basin_volumes_Å3": {"Li": 2.9, "Mn": 6.5, "Fe": 6.2, "O": 12.9}}, "ground_state": {"method": "r²SCAN+U", "program": "our DFT code", "energy_above_hull_meV_per_atom": 68, "magnetic_order": "ferrimagnetic"}, "run_times": {"this_property": ["Our DFT code, r²SCAN+U single point with Bader charges (11 atoms, 8×8×8 k-mesh, spin-polarised): 25 s on 16 vCPUs (AMD EPYC)."]}}